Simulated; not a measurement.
{"formula": "Na2SbAsTe4", "space_group": "P2/m", "property": "spin–orbit splittings at the band edges", "method": {"name": "r²SCAN with spin–orbit coupling", "program": "dft", "known_error": "In our tests on 11 semiconductors with no atom heavier than tellurium, r²SCAN's split-off energies were typically 5% under the measured ones (in Carrier and Wei, arXiv:cond-mat/0403409), while its gaps are usually too narrow, and its spin splittings have had only one test against measurement (Sakano et al., arXiv:1205.3005)."}, "notes": ["The bands, and so the gap, were made self-consistent with spin–orbit coupling, with no atom moved.", "The crystal has an inversion, which with time reversal keeps every level twofold, so no band's spins are split.", "Coordinates of k are in the reciprocal axes of the conventional cell.", "The remaining notes are on the crystal's structure and ground state.", "Without spin–orbit coupling, a narrow gap in r²SCAN+rVV10 of a compound of Sb, Te, Hg or Tl can be too wide as well as too narrow."], "structure": {"cell": {"a": 7.426, "b": 4.275, "c": 7.879, "beta": 108.19}, "sites": [["Na", "1a", 0, 0, 0], ["Na", "1e", 0.5, 0.5, 0], ["Sb", "1f", 0, 0.5, 0.5], ["As", "1g", 0.5, 0, 0.5], ["Te", "2m", 0.256, 0, 0.7291], ["Te", "2n", 0.2724, 0.5, 0.2791]], "relaxed_in": "r²SCAN+rVV10", "starting_structure": "a calculated one from the Alexandria database"}, "values": {"r²SCAN_gap_without_the_coupling_eV": 0.66, "r²SCAN_gap_with_the_coupling_eV": 0.62, "valence_top_at": "near k = (0.5, 0.15, −0.04)", "conduction_bottom_at": "zone-boundary point k = (0, 0, 0.5)", "valence_spin_splitting_meV": 0, "valence_spin_splitting_coefficient_α_eV_Å": 0, "conduction_spin_splitting_meV": 0, "conduction_spin_splitting_coefficient_α_eV_Å": 0}, "ground_state": {"method": "r²SCAN+rVV10", "program": "dft", "energy_above_hull_meV_per_atom": 30, "magnetic_order": "none"}, "notes_on_the_results": {"notes": ["Without the coupling, neither edge is a threefold level that lies clear of the other bands, so no split-off energy is given."]}, "run_times": {"this_property": ["r²SCAN single point, 2 runs (8 atoms): 9 s (36 k-points) and 15 s (168 k-points) on 4 vCPUs (Intel Xeon).", "r²SCAN single point with band energies, 2 runs (8 atoms, 100 k-points): 10 s (bands at 98 k-points) and 15 s (bands at 146 k-points) on 16 vCPUs (Intel Xeon).", "r²SCAN single point with band energies, 3 runs (8 atoms, 100 k-points): from 19 s (bands at 10 k-points) to 40 s (bands at 78 k-points) on 4 vCPUs (Intel Xeon), summing to 91 s.", "r²SCAN+SOC single point with band energies (8 atoms, 60 k-points, with a search for the band edges over many further k-points): 11 s on 16 vCPUs (Intel Xeon).", "Together these used 17 vCPU-minutes."]}}